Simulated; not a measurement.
{"material": "amorphous SiO₂/largely crystalline HfO₂ with an oxide layer of 75% Zr and 25% Sr", "family": "dipole layers between amorphous silica and largely crystalline hafnia", "design": {"dopant": "Sr", "codopant": "Zr", "share": 75}, "added_cations_1e14_per_cm2": {"Sr": 1.81, "Zr": 5.44}, "method": "Learned potentials made this structure. NEP89 quenched the two films, and PET-MAD relaxed them, and then, with every mass set to 25 u, melted the middle of the stack at 5000 K, held it at 3200 K for 4.5 ps, cooled it to 1400 K in 9 ps and then to 100 K, and relaxed it. r²SCAN at 500 eV (PAW, Γ point, dipole correction) then relaxed it for up to 12 steps, towards 0.12 eV/Å. Atoms tagged 0 stayed where the potentials put them, and those tagged 2 moved as one body. The undoped stacks' and crystalline oxides' values were calculated beforehand in the DFT code, with the same PAW files. A threshold shift is the vacuum step of a blank, which is the same stack with a layer of HfO₂, less this stack's.", "check_against_measurements": "This method missed its check: for six elements, differences between mean shifts were 0.32 V off, where 0.25 was allowed and predicting no change gives 0.44. That supports a large change's direction, and not its size. The other quantities are unchecked. Measured with Sr alone, in other stacks: the most negative of five caps of unknown dose (Kirsch et al., Applied Physics Letters, 2008), whose shifts were 0.25 to 0.6 V in size (Sivasubramani et al., VLSI Symposium 2007). No measured shift was compared for Zr.", "limits": "There is no silicon channel, gate metal or fixed charge, and the layer was put at the interface by hand. The potentials have no explicit long-range electrostatics. PET-MAD's energies favour large dipoles more than r²SCAN's do, so it probably exaggerates differences between layers. The slab's free faces can set its gap. The melt's height is fixed by an assumed volume for each oxide, which the added thickness mostly repeats.", "note": "This is one small glass. Its step scatters from glass to glass by 0.6 to 1.2 V, depending on the layer, so only the mean of many is a prediction. A state's shares are as the DFT code divides it among the atoms, and another division would give other shares.", "zero_of_the_shifts": "The blank only adds HfO₂ to HfO₂, which should shift nothing, yet its vacuum step lies 0.26 ± 0.05 V from that of the stack with no layer, for an unknown cause. So the zero of these shifts is unsure by about that much, and those from the blank were mostly more negative than the measured ones.", "threshold_shift_of_all_cells_V": {"mean": -0.429, "standard_error": 0.064, "cells": 127, "mean_from_the_stack_with_no_layer": -0.161}, "r2SCAN": {"vacuum_step_hafnia_less_silica_eV": -0.965, "slab_gap_eV": 4.082, "highest_filled_state_shares": {"O": 0.95, "Si": 0.02, "Hf": 0.01, "Zr": 0.01, "Sr": 0.02}, "lowest_empty_state_shares": {"O": 0.33, "Si": 0.01, "Hf": 0.08, "Zr": 0.57, "Sr": 0.0}, "threshold_shift_V": -0.535, "largest_force_left_eV_per_angstrom": 0.048, "dopants": {"Sr": {"effective_coordination_number": 6.35, "oxygen_bond_angstrom": 2.586, "share_of_its_oxygens_on_Si": 0.5, "share_of_its_oxygens_on_Hf": 0.5}, "Zr": {"effective_coordination_number": 5.33, "oxygen_bond_angstrom": 2.092, "share_of_its_oxygens_on_Si": 0.21, "share_of_its_oxygens_on_Hf": 0.71}}, "Si_O_Si_bridges": 42, "oxygens_on_one_Si": 12, "O_O_bonds": 0}, "structure_from_the_learned_potentials": {"cell_angstrom": [10.5, 10.5, 29.0], "elements": "O Si O O O O Si O O O Si O O O Si O O Si O Si O Si O O O Si O Si Si O Si Si O O O O Si O O O O O Si O O O O O Si Si Si Si O O O O O O O O Si O O Si Si Si O O Si O Si O O Hf O Hf Hf Hf Hf O Hf O Hf Hf O O Hf O Hf O Hf O Hf O O Hf O O O Hf O Hf O O O O O O O O O O Hf O O O O O O O O O O O Hf Hf Hf O Hf O O Hf O O O O Hf O Hf O Hf O O O Zr Zr Sr O Sr O O O O O O O O Zr Zr O O O O Zr Zr O", "tags": "0101000010011010010001010111010000100011110111101101010110111110100100111122112212211212121122221111122122211221212221111222122111121211122221211111111111111111111111", "positions_angstrom": [[2.121, 7.28, 5.163], [6.595, 9.598, 9.512], [10.264, 1.556, 7.898], [3.627, 10.294, 12.308], [2.691, 8.242, 7.652], [8.355, 8.876, 6.717], [4.831, 10.38, 6.046], [0.05, 10.174, 5.937], [5.504, 1.412, 11.331], [6.27, 8.581, 8.285], [0.687, 0.964, 6.674], [3.622, 6.422, 11.354], [1.482, 2.737, 9.834], [10.127, 7.461, 5.534], [4.63, 3.635, 14.726], [0.096, 8.623, 7.95], [5.405, 4.219, 6.312], [5.164, 4.569, 9.844], [1.073, 3.748, 7.502], [0.381, 2.865, 8.657], [3.674, 9.359, 5.468], [9.056, 3.609, 10.996], [3.021, 3.514, 5.639], [7.927, 9.212, 10.359], [0.8, 4.905, 5.179], [2.102, 2.309, 13.762], [3.516, 2.388, 14.548], [4.401, 0.204, 11.0], [0.868, 6.426, 5.746], [2.372, 2.835, 12.253], [1.425, 3.586, 5.927], [3.498, 0.993, 8.269], [4.831, 1.484, 5.572], [4.603, 10.494, 7.639], [7.826, 2.497, 11.121], [6.742, 6.724, 6.555], [9.913, 8.779, 6.487], [4.023, 2.496, 7.871], [3.408, 0.753, 9.844], [1.464, 5.13, 11.227], [9.23, 10.344, 12.566], [8.718, 5.208, 11.176], [6.857, 8.356, 6.799], [3.675, 4.027, 10.215], [1.063, 3.231, 14.598], [9.616, 3.493, 9.479], [5.76, 5.234, 11.219], [1.055, 6.288, 7.365], [2.038, 6.695, 11.245], [8.826, 6.166, 12.461], [1.317, 7.613, 8.255], [8.373, 9.151, 11.921], [0.813, 2.128, 5.524], [9.98, 5.841, 13.64], [2.126, 0.716, 7.416], [5.058, 7.113, 13.315], [1.458, 0.765, 13.74], [6.137, 9.443, 5.803], [6.833, 0.716, 9.209], [1.529, 7.331, 9.827], [4.747, 5.839, 12.377], [9.896, 3.29, 12.318], [7.517, 6.035, 13.378], [5.452, 5.758, 6.926], [6.59, 1.979, 10.204], [3.242, 7.932, 6.134], [4.287, 6.706, 6.319], [5.275, 9.472, 10.439], [4.372, 2.923, 6.328], [5.309, 5.519, 8.532], [2.24, 3.709, 10.9], [1.758, 7.74, 12.45], [8.904, 1.923, 14.524], [8.021, 5.666, 17.641], [2.564, 3.339, 21.816], [4.315, 4.753, 22.302], [4.175, 5.587, 17.735], [9.701, 3.166, 19.783], [4.314, 10.0, 22.316], [6.069, 5.865, 22.022], [5.956, 8.721, 19.628], [9.563, 3.335, 21.82], [0.814, 4.75, 22.302], [2.611, 8.684, 19.688], [9.272, 6.609, 18.974], [2.564, 0.613, 22.02], [9.59, 8.496, 19.628], [4.313, 8.626, 23.787], [4.09, 8.731, 16.799], [7.81, 3.378, 23.775], [2.406, 9.354, 13.561], [8.127, 6.935, 16.045], [9.565, 2.084, 23.404], [2.564, 8.587, 21.832], [4.311, 3.381, 23.773], [0.816, 9.998, 22.316], [2.488, 9.604, 17.901], [9.429, 9.264, 17.829], [4.505, 2.247, 19.371], [0.648, 5.726, 18.474], [5.92, 8.46, 15.774], [7.816, 4.751, 22.306], [0.814, 6.185, 23.833], [8.664, 9.034, 15.005], [4.315, 0.942, 23.832], [6.062, 3.34, 21.818], [6.062, 8.588, 21.832], [0.757, 4.533, 20.194], [9.653, 4.306, 18.124], [0.815, 0.941, 23.834], [0.817, 3.379, 23.773], [6.141, 5.156, 18.19], [2.565, 7.332, 23.411], [4.305, 4.682, 20.09], [7.82, 6.184, 23.836], [9.564, 0.608, 22.024], [6.067, 0.613, 22.022], [7.358, 0.53, 16.26], [9.35, 1.598, 18.57], [0.723, 8.916, 14.706], [1.12, 7.338, 19.527], [9.566, 5.863, 22.018], [9.563, 8.584, 21.831], [4.314, 6.186, 23.831], [7.572, 9.103, 16.901], [7.813, 9.998, 22.318], [6.065, 2.089, 23.403], [7.888, 4.235, 20.201], [6.01, 3.586, 19.631], [7.811, 9.491, 20.178], [6.889, 2.65, 18.035], [2.565, 2.089, 23.402], [4.278, 9.754, 20.27], [2.563, 5.865, 22.017], [5.994, 2.819, 14.828], [4.204, 7.534, 18.89], [6.711, 7.691, 14.157], [7.815, 0.939, 23.837], [9.566, 7.331, 23.411], [0.815, 8.626, 23.787], [6.066, 7.334, 23.413], [2.432, 4.725, 18.214], [7.81, 8.625, 23.789], [7.073, 7.628, 18.333], [10.025, 7.334, 15.154], [0.832, 0.706, 18.22], [4.83, 1.584, 17.037], [4.36, 4.28, 16.196], [6.839, 1.114, 13.526], [2.344, 1.906, 17.856], [3.518, 9.583, 15.126], [0.933, 2.002, 19.905], [6.989, 9.124, 12.812], [8.554, 4.149, 15.956], [10.379, 0.936, 16.372], [3.588, 6.909, 16.434], [6.067, 3.276, 9.442], [10.006, 0.144, 14.561], [9.726, 3.758, 14.292], [9.14, 7.714, 12.103], [0.405, 6.431, 16.575], [5.65, 9.772, 17.917], [0.762, 9.811, 20.033], [8.396, 2.149, 16.805], [2.675, 3.094, 19.561], [4.413, 4.63, 13.433]]}, "structure_after_r2SCAN": {"cell_angstrom": [10.5, 10.5, 29.0], "elements": "O Si O O O O Si O O O Si O O O Si O O Si O Si O Si O O O Si O Si Si O Si Si O O O O Si O O O O O Si O O O O O Si Si Si Si O O O O O O O O Si O O Si Si Si O O Si O Si O O Hf O Hf Hf Hf Hf O Hf O Hf Hf O O Hf O Hf O Hf O Hf O O Hf O O O Hf O Hf O O O O O O O O O O Hf O O O O O O O O O O O Hf Hf Hf O Hf O O Hf O O O O Hf O Hf O Hf O O O Zr Zr Sr O Sr O O O O O O O O Zr Zr O O O O Zr Zr O", "tags": "0101000010011010010001010111010000100011110111101101010110111110100100111122112212211212121122221111122122211221212221111222122111121211122221211111111111111111111111", "positions_angstrom": [[2.121, 7.28, 5.163], [6.624, 9.602, 9.486], [10.264, 1.556, 7.898], [3.686, 10.269, 12.297], [2.691, 8.242, 7.652], [8.355, 8.876, 6.717], [4.831, 10.38, 6.046], [0.05, 10.174, 5.937], [5.513, 1.426, 11.263], [6.27, 8.581, 8.285], [0.687, 0.964, 6.674], [3.678, 6.402, 11.262], [1.483, 2.72, 9.815], [10.127, 7.461, 5.534], [4.664, 3.515, 14.551], [0.096, 8.623, 7.95], [5.405, 4.219, 6.312], [5.181, 4.533, 9.812], [1.073, 3.748, 7.502], [0.381, 2.865, 8.657], [3.674, 9.359, 5.468], [9.056, 3.591, 10.935], [3.021, 3.514, 5.639], [7.991, 9.193, 10.256], [0.8, 4.905, 5.179], [2.122, 2.212, 13.691], [3.561, 2.254, 14.425], [4.422, 0.202, 10.977], [0.868, 6.426, 5.746], [2.372, 2.749, 12.189], [1.425, 3.586, 5.927], [3.498, 0.993, 8.269], [4.831, 1.484, 5.572], [4.603, 10.494, 7.639], [7.835, 2.478, 11.065], [6.742, 6.724, 6.555], [9.913, 8.779, 6.487], [4.023, 2.496, 7.871], [3.397, 0.731, 9.839], [1.517, 5.098, 11.203], [9.289, 10.297, 12.457], [8.759, 5.193, 11.059], [6.857, 8.356, 6.799], [3.708, 3.965, 10.192], [1.109, 3.155, 14.535], [9.603, 3.49, 9.421], [5.799, 5.171, 11.182], [1.055, 6.288, 7.365], [2.088, 6.659, 11.208], [8.888, 6.112, 12.366], [1.317, 7.613, 8.255], [8.432, 9.104, 11.815], [0.813, 2.128, 5.524], [10.046, 5.79, 13.527], [2.126, 0.716, 7.416], [5.131, 7.049, 13.239], [1.488, 0.672, 13.663], [6.137, 9.443, 5.803], [6.861, 0.71, 9.159], [1.531, 7.316, 9.82], [4.769, 5.791, 12.311], [9.901, 3.27, 12.25], [7.575, 5.918, 13.261], [5.452, 5.758, 6.926], [6.601, 1.975, 10.14], [3.242, 7.932, 6.134], [4.287, 6.706, 6.319], [5.314, 9.484, 10.421], [4.372, 2.923, 6.328], [5.309, 5.519, 8.532], [2.268, 3.671, 10.876], [1.823, 7.686, 12.427], [9.01, 1.844, 14.456], [8.058, 5.428, 17.428], [2.632, 2.974, 21.633], [4.383, 4.388, 22.119], [4.226, 5.35, 17.593], [9.751, 2.816, 19.615], [4.382, 9.635, 22.132], [6.137, 5.5, 21.839], [6.031, 8.444, 19.462], [9.631, 2.97, 21.637], [0.882, 4.385, 22.119], [2.666, 8.356, 19.518], [9.333, 6.265, 18.795], [2.632, 0.248, 21.836], [9.674, 8.154, 19.439], [4.381, 8.261, 23.604], [4.194, 8.496, 16.672], [7.878, 3.013, 23.592], [2.478, 9.296, 13.532], [8.21, 6.792, 15.892], [9.633, 1.719, 23.221], [2.632, 8.222, 21.649], [4.379, 3.016, 23.59], [0.883, 9.634, 22.132], [2.552, 9.316, 17.757], [9.569, 8.91, 17.616], [4.577, 1.975, 19.166], [0.686, 5.358, 18.279], [6.006, 8.297, 15.634], [7.884, 4.386, 22.122], [0.882, 5.82, 23.65], [8.718, 8.883, 14.835], [4.383, 0.577, 23.649], [6.13, 2.976, 21.635], [6.13, 8.223, 21.649], [0.817, 4.182, 19.999], [9.691, 3.914, 17.918], [0.883, 0.576, 23.651], [0.885, 3.014, 23.59], [6.196, 4.928, 18.041], [2.633, 6.967, 23.228], [4.358, 4.388, 19.909], [7.888, 5.82, 23.652], [9.632, 0.243, 21.841], [6.134, 0.248, 21.838], [7.487, 0.356, 16.104], [9.36, 1.243, 18.451], [0.799, 8.827, 14.665], [1.198, 6.999, 19.271], [9.634, 5.498, 21.834], [9.631, 8.219, 21.648], [4.382, 5.821, 23.648], [7.648, 8.923, 16.77], [7.881, 9.633, 22.134], [6.133, 1.724, 23.22], [7.958, 3.896, 20.03], [6.072, 3.314, 19.443], [7.908, 9.175, 19.988], [6.934, 2.439, 17.826], [2.633, 1.724, 23.218], [4.334, 9.431, 20.093], [2.631, 5.5, 21.834], [6.052, 2.751, 14.54], [4.293, 7.262, 18.71], [6.832, 7.605, 14.013], [7.883, 0.574, 23.654], [9.634, 6.966, 23.228], [0.883, 8.261, 23.604], [6.134, 6.969, 23.23], [2.496, 4.437, 18.027], [7.878, 8.26, 23.606], [7.14, 7.381, 18.144], [10.125, 7.218, 15.092], [0.913, 0.392, 18.065], [4.877, 1.364, 16.809], [4.441, 4.068, 16.058], [6.967, 1.045, 13.368], [2.417, 1.609, 17.673], [3.61, 9.498, 15.08], [1.005, 1.661, 19.719], [7.04, 9.07, 12.682], [8.517, 4.043, 15.816], [10.461, 0.757, 16.259], [3.69, 6.687, 16.264], [6.102, 3.268, 9.362], [10.045, 0.014, 14.456], [9.777, 3.711, 14.22], [9.176, 7.662, 12.004], [0.424, 6.069, 16.387], [5.756, 9.556, 17.785], [0.822, 9.461, 19.866], [8.506, 1.985, 16.692], [2.737, 2.789, 19.368], [4.355, 4.582, 13.336]]}, "run_times": ["melt and quench of 2 cells with the learned potential PET-MAD, 64 runs (166 atoms): 2,000 to 5,212 s each on 4 vCPUs (AMD EPYC, Intel Xeon).", "r²SCAN relaxation, 128 runs (166 atoms): 101 to 847 s each on 16 vCPUs (AMD EPYC, Intel Xeon).", "HSE06 single point, 4 runs (166 atoms): 490 to 643 s each on 16 vCPUs (AMD EPYC)."]}